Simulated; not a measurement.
{"formula": "SrY2O4", "space_group": "Cmcm", "property": "point defect", "of": {"defect": "Gd on Y's site"}, "method": {"name": "HSE06 supercell at one k-point, with the atoms held where r²SCAN left them after a search in PBEsol, and corrected for its size, with the 4f electrons of Gd held in the core, as many as Gd³⁺ has", "program": "VASP 6.6.1, with our DFT code for the band gap and the permittivities, and pydefect 0.10.1 for the correction", "known_error": "This sort of defect wasn't checked systematically, but donors' levels deeper than 0.1 eV were 0.3 eV from measured ones on average, and anion vacancies' 0.5 eV; any level at which the 4f shell of Gd gains or loses an electron is missing, and so is any charge that needs one."}, "notes": ["Charges from +2 to −2 were calculated, in a supercell of 70 atoms whose images lie 10.1 Å apart. There, at one mean-value k-point, away from Γ, VASP relaxed 17 defect structures with PBEsol, and then, with r²SCAN, the best at each charge that the defect held. A relaxation stops, often at its first step in the second functional, once it is predicted to gain under 4 meV more in the first or 8 meV in the second, and that gain is counted. One that runs out of steps may have up to 50 meV left. The size correction (after Kumagai and Oba) uses a static permittivity of 16.2 to 19.2 by axis.", "An electron that might trap itself beside it wasn't sought.", "The remaining notes are on the crystal's structure and ground state.", "The gap in r²SCAN is typically 20 to 30% too narrow, by our tests."], "caution": "Some of these results are doubtful; see the notes after them.", "values": {"stable_charges": null, "transition_levels": null}, "structure": {"cell": {"a": 3.363, "b": 11.15, "c": 11.096}, "sites": [["Sr", "4c", 0, 0.1128, 0.25], ["Y", "8f", 0, 0.3669, 0.0727], ["O", "4a", 0, 0, 0], ["O", "4c", 0, 0.4545, 0.25], ["O", "8f", 0, 0.2645, 0.6087]], "relaxed_in": "r²SCAN", "starting_structure": "a calculated one from the Alexandria database"}, "ground_state": {"method": "r²SCAN", "program": "our DFT code", "energy_above_hull_meV_per_atom": 32, "magnetic_order": "none"}, "notes_on_the_results": {"notes": ["VASP then ran HSE06 on two of the defect's structures and on the perfect cell, with the atoms held. Those are the states that were stable in r²SCAN or might become so, and the hybrid hasn't tested any other charge. The valence-band top is the perfect cell's highest level, moved by r²SCAN's step from its k-point to the true top, and the gap of 4.7 eV is HSE06's by our DFT code.", "Its levels in HSE06 aren't settled, since the study in r²SCAN, with self-interaction taken out, traps a hole on it, and the hybrid binds it less than that study does, and by under 0.6 eV if at all, on a structure from that study.", "Counting from the valence-band top, the study from r²SCAN's energies, in the same gap, has (+1/0) at 0.60 eV. That study's energy at a charge of +1 isn't plain r²SCAN's, whose self-interaction tends to spread a carrier. The trapped hole's energy is taken from its orbital, as calculated in the same structure without that carrier. Not all of that study's levels are settled.", "These further numbers aren't settled. By HSE06's own states, at +1 and 0, (+1/0) lies 0.22 eV above the valence-band top.", "The remaining notes are on the crystal's structure and ground state.", "The crystal lies 32 meV per atom above another structure of this formula, a measured one (COD 2002282) in space group Pnma."]}, "run_times": {"this_property": ["Our DFT code, r²SCAN single point (14 atoms, 48 k-points): 9 s on 4 vCPUs (AMD EPYC).", "Our DFT code, HSE06 single point with band energies (14 atoms, 24 k-points, bands at 1 k-point): 30 s on 16 vCPUs (AMD EPYC).", "Our DFT code, r²SCAN single point with band energies (14 atoms, 96 k-points, bands at 4 k-points): 13 s on 4 vCPUs (AMD EPYC).", "Our DFT code, r²SCAN DFPT Γ-point phonons, permittivity and Born charges with their ground state (14 atoms, 48 k-points, further k-points of its own for the field's response): 28 s on 16 vCPUs (AMD EPYC).", "pydefect, finite-size charge corrections, 22 runs: 2 to 5 s each on 4 vCPUs, summing to 64 s.", "Its runs, timed or not, include those on the perfect crystal, and the semilocal search for the defect's structures."]}}